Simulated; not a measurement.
{"formula": "YAg2O4", "space_group": "C2/c", "property": "band gap and magnetic moments under pressure", "method": {"name": "r²SCAN, from cells of slightly less and more volume with the shape and atoms relaxed, at 0 K", "program": "dft", "known_error": "In our tests of r²SCAN on nine mostly stiff crystals without moments, the gap's dE/d ln V was on average 1.0 eV from the measured one and its dE/dP 7 meV per GPa, though a soft crystal's error per GPa can be many times that, and those tests say nothing of a magnet's slopes."}, "notes": ["The remaining notes are on the crystal's structure and ground state.", "r²SCAN can choose the wrong magnetic order, or give one to a crystal that really has none."], "caution": "Some of these results are doubtful; see the notes after them.", "values": {"gap_slope_with_pressure_meV_per_GPa": -2.5, "gap_slope_with_log_volume_eV": 0.37, "least_direct_gap_slope_with_log_volume_eV": 0.41, "log_moment_slope_with_log_volume": 0.35, "hydrostatic_bulk_modulus_GPa": 149}, "structure": {"cell": {"a": 8.176, "b": 10.045, "c": 5.866, "beta": 133.07}, "sites": [["Ag", "4a", 0, 0, 0], ["Ag", "4c", 0.25, 0.25, 0], ["Y", "4e", 0, 0.3751, 0.25], ["O", "8f", 0.1686, 0.1838, 0.2335], ["O", "8f", 0.1842, 0.4288, 0.0798]], "relaxed_in": "r²SCAN", "starting_structure": "a calculated one from the Open Quantum Materials Database"}, "ground_state": {"method": "r²SCAN", "program": "dft", "energy_above_hull_meV_per_atom": 0, "band_gap_eV": 0.48, "magnetic_order": "antiferromagnetic"}, "notes_on_the_results": {"notes": ["With 2% less and more volume (steps of 0.02 in ln V), and the shape and atoms relaxed, in the same magnetic order, the pressure changes by +3.12 and −2.84 GPa, which is a bulk modulus of 149 GPa. Each 1% of volume changes a by 0.41%, b by 0.22% and c by 0.34%, and the angles too.", "The r²SCAN gap changes by −8 meV when squeezed and by +7 meV when stretched, so dE/d ln V is 0.37 eV and dE/dP is −2.5 meV per GPa.", "The least direct gap changes by −9 meV when squeezed and by +8 meV when stretched, so its dE/d ln V is 0.41 eV and its dE/dP is −2.8 meV per GPa.", "The integral of the spin density's size, which is 0.15 μB per atom, changes by −0.71% when squeezed and by +0.68% when stretched, so d ln m/d ln V is 0.35.", "A slope of under 1 eV in the volume is within the method's error, so even its sign is unsure.", "The remaining notes are on the crystal's structure and ground state.", "Without a U, the gap in r²SCAN of a compound with moments on an open d shell can be several times too narrow."]}, "run_times": {"this_property": ["r²SCAN relaxation in a fixed cell, 7 runs (28 atoms, 120 k-points, spin-polarised): from 30 s (1 step) to 86 s (5 steps) on 16 vCPUs (AMD EPYC), summing to 6.6 min.", "r²SCAN single point with band energies, 3 runs (28 atoms, 120 k-points, bands at 52 k-points, spin-polarised): 34 to 41 s each on 16 vCPUs (AMD EPYC), summing to 1.9 min.", "Together these used 2.3 vCPU-hours."]}}